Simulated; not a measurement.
{"formula": "MnSb3(PO4)6", "space_group": "P1", "property": "surface energy and band edges", "of": {"face": "(1 0 0)", "terminations": ["O, with O at 0.86 Å and P at 1.39 Å beneath it as cut", "O, with Sb at 0.70 Å and P at 1.41 Å beneath it as cut"]}, "method": {"name": "r²SCAN+U (U = 1.7 eV on Mn) on a slab", "program": "dft"}, "notes": ["The cut isn't flat, but goes round some atoms.", "The cut breaks 7.7 Sb–O (1.95 to 1.97 Å) and 1.5 Mn–O (2.11 Å) bonds per nm², for the two new faces together.", "The slab's two sides differ, so its energy and stress are their means, and any pair of numbers is in the order of the terminations.", "With a U, the d or f electrons at a face may have several states, and no other was sought.", "The slab is bare and stoichiometric. A learned potential (PET-OMat) chose its cut.", "The values leave out spin–orbit coupling.", "The remaining notes are on the crystal's structure and ground state.", "In our tests on oxides, the gap in r²SCAN with a U missed measured ones by 0.5 eV on average, and was about as often too wide as too narrow.", "r²SCAN+U can choose the wrong magnetic order, or give one to a crystal that really has none.", "With a U, an order of the d orbitals can distort a crystal far more than it really does."], "caution": "Some of these results are doubtful; see the notes after them.", "structure": {"cell": {"a": 8.253, "b": 8.299, "c": 8.8, "alpha": 62.09, "beta": 89.97, "gamma": 60.62}, "sites": [["Mn", "1a", 0, 0, 0], ["Sb", "1a", 0.2098, 0.5802, 0.6294], ["Sb", "1a", 0.4932, 0.0098, 0.4859], ["Sb", "1a", 0.7017, 0.5938, 0.1119], ["P", "1a", 0.0991, 0.0843, 0.2974], ["P", "1a", 0.3153, 0.0802, 0.8133], ["P", "1a", 0.386, 0.5055, 0.3069], ["P", "1a", 0.5989, 0.514, 0.8068], ["P", "1a", 0.8166, 0.8005, 0.3028], ["P", "1a", 0.8922, 0.7933, 0.813], ["O", "1a", 0.0935, 0.672, 0.7904], ["O", "1a", 0.1304, 0.0386, 0.1496], ["O", "1a", 0.1377, 0.885, 0.4779], ["O", "1a", 0.1758, 0.0106, 0.8551], ["O", "1a", 0.195, 0.6576, 0.1671], ["O", "1a", 0.2357, 0.3023, 0.7931], ["O", "1a", 0.2398, 0.147, 0.3253], ["O", "1a", 0.3453, 0.111, 0.6306], ["O", "1a", 0.3734, 0.479, 0.4925], ["O", "1a", 0.4565, 0.448, 0.7944], ["O", "1a", 0.4884, 0.2739, 0.3373], ["O", "1a", 0.5164, 0.917, 0.9602], ["O", "1a", 0.5233, 0.7293, 0.6225], ["O", "1a", 0.5355, 0.5711, 0.2669], ["O", "1a", 0.559, 0.5715, 0.954], ["O", "1a", 0.6146, 0.9125, 0.329], ["O", "1a", 0.7393, 0.904, 0.637], ["O", "1a", 0.8039, 0.3441, 0.8451], ["O", "1a", 0.835, 0.6287, 0.2656], ["O", "1a", 0.836, 0.9745, 0.1563], ["O", "1a", 0.8671, 0.9613, 0.8509], ["O", "1a", 0.8787, 0.6087, 0.9656], ["O", "1a", 0.8901, 0.2734, 0.2588], ["O", "1a", 0.9721, 0.6595, 0.4864]], "relaxed_in": "r²SCAN+U (U = 1.7 eV on Mn)", "starting_structure": "a calculated one from the Alexandria database", "slab": {"atoms": 102, "thickness_A": 20.6, "surface_cell": {"a": 8.3, "b": 8.8, "gamma": 62.1}}}, "values": {"mean_surface_energy_J_per_m2": null, "ionisation_energy_eV": null, "electron_affinity_eV": null}, "ground_state": {"method": "r²SCAN+U", "program": "dft", "energy_above_hull_meV_per_atom": 0, "magnetic_order": "ferromagnetic", "kind_of_order_is_decided_in_this_method": false}, "notes_on_the_results": {"notes": ["As cut, the slab has an electric field inside, from a polar cut or from charge that passes between its sides, and it wasn't relaxed. Another termination of this face needn't have one. Such a field tilts a slab's levels, and makes its energy depend on its thickness. So its figures are unreliable, and none is given as a value.", "The remaining notes are on the crystal's structure and ground state.", "The crystal's relaxation began in space group R3 with 34 atoms in the primitive cell, and didn't keep that symmetry.", "The magnetic order is undecided, since the lowest states are too close to rank with confidence. The spins lie 8.3 Å or more apart and hardly couple, so they would be paramagnetic at all but the lowest temperatures."], "on_the_method": {"known_error": "None applies, since it gives no value."}}, "run_times": {"this_property": ["The learned potential PET-OMat, first guess at the structure, which DFT may not use (34 atoms): 28 s on 4 vCPUs (AMD EPYC).", "The learned potential PET-OMat, screening and relaxations of candidate slabs, 5 runs: from 2.4 min (at most 96 atoms, 1 face) to 13 min (at most 200 atoms, 6 faces) on 16 vCPUs, summing to 25 min.", "r²SCAN+U single point, 32 runs (spin-polarised): from 27 s (34 atoms, 36 k-points) to 24 min (102 atoms, 49 k-points, cell with vacuum) on 16 vCPUs (AMD EPYC), summing to 4.1 h.", "r²SCAN+U relaxation in a fixed cell, 15 runs (spin-polarised): from 54 s (34 atoms, 36 k-points, 7 steps) to 19 min (102 atoms, 25 k-points, cell with vacuum, 9 steps) on 16 vCPUs (AMD EPYC), summing to 84 min.", "r²SCAN+U single point with band energies, 4 runs (spin-polarised): from 29 s (34 atoms, 3×3×3 k-mesh, bands at 1 k-point) to 21 min (102 atoms, 49 k-points, bands at 20 k-points, cell with vacuum) on 16 vCPUs (AMD EPYC), summing to 44 min.", "HSE06 single point with band energies (34 atoms, 3×3×3 k-mesh, bands at 3 k-points, spin-polarised): 1.7 min on 32 vCPUs (AMD EPYC).", "HSE06 single point (68 atoms, 4 k-points, spin-polarised, cell with vacuum): 55 min on 16 vCPUs (AMD EPYC).", "HSE06 single point, unfinished (68 atoms, 9 k-points, spin-polarised, cell with vacuum): 20 h on 16 vCPUs (AMD EPYC).", "Together these used 442 vCPU-hours.", "These runs were for 7 cuts of its faces together."]}}